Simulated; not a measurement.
{"reaction": "CrO2(OiPr)2 → CrO2(OiPr) + OiPr", "what": "Loss of OiPr from diisopropoxodioxochromium as a radical, in the gas", "ligands": {"OiPr": "isopropoxo"}, "about": "Each species is calculated as one uncharged molecule in vacuum, in its lowest form found, whatever its form in a real solid, liquid or vapour. Molecules are chosen to fill series, and some have never been made.", "series": ["Loss of OiPr from MO2(OiPr)2 as a radical, in the gas", "Loss of X from CrO2X2 as a radical, in the gas"], "method": {"program": "The DFT code, in Gaussian basis sets, with all electrons and scalar relativity (X2C).", "structures": "Shapes, conformers and spins were searched with the learned potential OrbMol-v2. The lowest few of each spin were then relaxed in PBE0-D3(BJ), which also gave the harmonic vibrations. That used x2c-TZVPPall on C and H, and the energies' basis on other atoms.", "energies": "Single points on those structures, each with a search for lower electronic states, in x2c-TZVPPall (quadruple zeta from K on) with added diffuse functions, and with no counterpoise correction. Open shells are unrestricted, and so is a singlet where that lowers it. Each species has the spin that is lowest in ωB97M-V, which is the main method. ωB97M(2) is a double hybrid. Its second-order term can fail badly for a partly filled d shell, above all in the first row.", "CCSD(T)": "On restricted Hartree–Fock orbitals, in x2c-TZVPPall, plus MP2's change on going to x2c-QZVPPall with added diffuse functions. Hf to Hg instead have cc-pwCVTZ-PP and cc-pwCVQZ-PP, with core potentials. The valence is correlated, with any shells just under it, and the rest is frozen. It isn't extrapolated to a complete basis.", "thermal_terms": "An ideal gas at 1 bar, of rigid rotors with PBE0-D3(BJ)'s unscaled harmonic vibrations. The entropy of modes under about 100 cm⁻¹ is damped by Grimme's formula. Only one conformer counts, so entropies and free energies of floppy molecules are rough. All the methods share these terms, and the spin–orbit shift.", "charges_and_bond_orders": "Intrinsic charges and spin populations come from the DFT code's own form of intrinsic atomic orbitals, and bond orders are Wiberg–Mayer indices in similar orbitals.", "spin_orbit_coupling": "Only degenerate radicals' first-order lowering is counted, from their PBE0 orbitals, or for a free atom from the DFT code's built-in PBE atom."}, "check_against_measurements": "This reaction counts as unchecked, as the check had too few cases like it. On 30 measured transition metals' bond enthalpies (nearly all to F, Cl or methyl, and none of them to Zr or Hf), ωB97M-V is off by a mean of 18 kJ/mol (4.8%), and passes the marks that were set beforehand.", "check_of_the_search": "Of 139 random reactions that were searched again, with 2.5 times the effort and other random starts, 0 of 263 species and 2 of 32 saddles came out over 4 kJ/mol lower. The largest fall in a barrier was 41 kJ/mol (13%). The reaction enthalpies moved by a mean of 0.1 kJ/mol (0.04%). That leaves out 1 whose repeat hadn't ended.", "doubts": ["Some of these results are doubtful; see the notes after them."], "products_less_reactants": {"enthalpy_at_298_K_kJ_per_mol": {"ωB97M-V": 281.8, "PBE0-D3(BJ)": 289.1, "r²SCAN-D4": 335.5, "ωB97M(2)": 360.4, "CCSD(T)": 324.4}, "agreement": "The 5 values agree on its sign. They span 79 kJ/mol, or 28% of ωB97M-V's.", "its_parts_kJ_per_mol": {"ωB97M-V electronic energy": 293.9, "spin–orbit shift": 0.0, "PBE0-D3(BJ) zero-point energy": -14.4, "heating to 298 K": 2.3}, "PBE0-D3(BJ)_entropy_at_298_K_J_per_mol_K": 216, "ωB97M-V_Gibbs_energy_at_1_bar_kJ_per_mol": {"298 K": 217, "500 K": 172, "700 K": 128}, "D3(BJ)_dispersion's_part_of_PBE0's_value_kJ_per_mol": 15.3}, "the_broken_bond_in_PBE0-D3(BJ)": {"ligand": "OiPr", "distances_Å": {"Cr–O": 1.726}, "bond_order": 0.89, "relaxed_force_constant_N_per_m": 429, "ligand's_intrinsic_charge_e": -0.27, "ligand's_Bader_charge_e": -0.4, "electronic_energy_to_part_the_unrelaxed_fragments_kJ_per_mol": 339, "their_relaxation_afterwards_kJ_per_mol": {"the rest": -31, "the ligand": -7}}, "ceilings_on_the_rate": {"method": "A rough ceiling, as no path was searched: the equilibrium constant, times the rate at which the two products would rejoin if every collision of hard spheres 5 Å across did so, and at most kT/h. A barrier to rejoining, a change of spin or the need to line up makes the real rate lower, perhaps by powers of ten. It's the forward rate alone, in the high-pressure limit, so a small molecule at a reactor's pressure can be far slower, and a surface far faster. The rates aren't checked against measurements, and an error of 10 kJ/mol changes one 8-fold at 300 °C. The methods share their entropies, whose error can be tenfold too, and isn't in the spread.", "200 °C": {"log10_of_the_rate_per_s": {"ωB97M-V": -9.9, "PBE0-D3(BJ)": -10.7, "r²SCAN-D4": -15.8, "ωB97M(2)": -18.6, "CCSD(T)": -14.6}, "spread_across_methods_in_powers_of_ten": 8.7, "in_ωB97M-V": {"set_by": "the products' parting", "ΔH_kJ_per_mol": 281, "log10_of_the_prefactor_of_exp(−ΔH/RT)_per_s": 21.1}}, "300 °C": {"log10_of_the_rate_per_s": {"ωB97M-V": -4.5, "PBE0-D3(BJ)": -5.2, "r²SCAN-D4": -9.4, "ωB97M(2)": -11.6, "CCSD(T)": -8.4}, "spread_across_methods_in_powers_of_ten": 7.2, "in_ωB97M-V": {"set_by": "the products' parting", "ΔH_kJ_per_mol": 280, "log10_of_the_prefactor_of_exp(−ΔH/RT)_per_s": 21.0}}, "400 °C": {"log10_of_the_rate_per_s": {"ωB97M-V": -0.7, "PBE0-D3(BJ)": -1.3, "r²SCAN-D4": -4.9, "ωB97M(2)": -6.8, "CCSD(T)": -4.0}, "spread_across_methods_in_powers_of_ten": 6.1, "in_ωB97M-V": {"set_by": "the products' parting", "ΔH_kJ_per_mol": 278, "log10_of_the_prefactor_of_exp(−ΔH/RT)_per_s": 20.9}}}, "species": [{"species": "CrO2(OiPr)2", "name": "diisopropoxodioxochromium", "formula": "C6H14CrO4", "spin": "singlet", "starts_relaxed": {"by the learned potential": 32, "by DFT, until clearly higher": 3}, "in_PBE0-D3(BJ)": {"bonds_to_the_centre": [{"ligand": "O", "count": 2, "distances_Å": {"Cr–O": 1.553}, "bond_order": 1.8, "relaxed_force_constant_N_per_m": 855, "ligand's_intrinsic_charge_e": -0.48}, {"ligand": "OiPr", "count": 2, "distances_Å": {"Cr–O": 1.726}, "bond_order": 0.89, "relaxed_force_constant_N_per_m": 429, "ligand's_intrinsic_charge_e": -0.27}], "angles_degrees": {"O–Cr–O": [108, 109, 110, 112]}, "centre's_charge_e": {"intrinsic": 1.5, "Bader": 2.19}, "dipole_moment_D": 3.63, "highest_filled_level_eV": -8.34, "orbital_gap_eV": 5.29, "zero_point_energy_kJ_per_mol": 536.9, "entropy_at_298_K_J_per_mol_K": 489, "strongest_harmonic_infrared_bands_[cm⁻¹,km/mol]": [[882, 107], [994, 335], [1096, 196], [1121, 158], [1131, 233]], "atoms_Å": "Cr 0.000 0.000 0.000; O -1.102 1.031 -0.366; O 0.472 -0.822 -1.230; C 3.595 1.597 0.783; C 2.697 0.386 0.664; C 2.887 -0.602 1.796; O 1.348 0.855 0.656; H 3.414 2.292 -0.037; H 3.412 2.114 1.726; H 4.642 1.290 0.753; H 2.877 -0.117 -0.294; H 3.915 -0.968 1.803; H 2.684 -0.122 2.755; H 2.219 -1.458 1.688; C -0.860 -0.071 3.342; C -1.570 -0.760 2.196; C -2.257 -2.041 2.614; O -0.625 -1.096 1.178; H -0.108 -0.733 3.775; H -0.367 0.843 3.007; H -1.579 0.193 4.120; H -2.301 -0.074 1.753; H -1.533 -2.738 3.041; H -3.018 -1.828 3.366; H -2.736 -2.518 1.759"}}, {"species": "CrO2(OiPr)", "name": "isopropoxodioxochromium", "formula": "C3H7CrO3", "spin": "doublet", "⟨S²⟩_in_ωB97M-V": 0.78, "starts_relaxed": {"by the learned potential": 32, "by DFT, until clearly higher": 3}, "in_PBE0-D3(BJ)": {"bonds_to_the_centre": [{"ligand": "O", "count": 2, "distances_Å": {"Cr–O": 1.565}, "bond_order": 1.81, "relaxed_force_constant_N_per_m": 792, "ligand's_intrinsic_charge_e": -0.55}, {"ligand": "OiPr", "count": 1, "distances_Å": {"Cr–O": 1.723}, "bond_order": 0.91, "relaxed_force_constant_N_per_m": 440, "ligand's_intrinsic_charge_e": -0.31}], "angles_degrees": {"O–Cr–O": [117, 119, 122]}, "centre's_charge_e": {"intrinsic": 1.42, "Bader": 1.97}, "centre's_intrinsic_spin_population": 1.26, "dipole_moment_D": 4.25, "highest_filled_level_eV": -8.2, "orbital_gap_eV": 4.62, "zero_point_energy_kJ_per_mol": 274.6, "entropy_at_298_K_J_per_mol_K": 405, "strongest_harmonic_infrared_bands_[cm⁻¹,km/mol]": [[1015, 32], [1068, 225], [1077, 270], [1157, 203], [3137, 48]], "atoms_Å": "Cr 0.000 0.000 0.000; O -1.175 -0.680 -0.779; O -0.371 1.165 0.978; C 3.045 0.650 1.305; C 2.763 -0.730 0.756; C 2.696 -1.792 1.835; O 1.546 -0.759 0.025; H 3.081 1.389 0.502; H 2.270 0.949 2.014; H 4.007 0.660 1.819; H 3.537 -1.005 0.030; H 3.654 -1.861 2.351; H 1.928 -1.536 2.568; H 2.460 -2.765 1.405"}}, {"species": "OiPr", "name": "isopropoxyl radical", "formula": "C3H7O", "smiles": "CC(C)[O]", "spin": "doublet", "⟨S²⟩_in_ωB97M-V": 0.754}], "notes_on_the_results": {"doubts": ["ωB97M-V's reaction energy is 43 kJ/mol below CCSD(T)'s 337 (both electronic), so the main value is unsure."]}, "run_times": ["search over shapes, conformers and spins, with the learned potential OrbMol-v2, 3 runs (11 to 25 atoms): 14 to 183 s each on 4 vCPUs (AMD EPYC, Intel Xeon).", "PBE0-D3(BJ) relaxations and vibrations, in the DFT code (25 atoms): 288 s on 16 vCPUs (AMD EPYC).", "single points in four functionals, with PBE0's charges and bond orders, in the DFT code (25 atoms): 75 s on 16 vCPUs (AMD EPYC).", "PBE0-D3(BJ) relaxations and vibrations, in the DFT code (14 atoms): 715 s on 8 vCPUs (AMD EPYC).", "single points in four functionals, with PBE0's charges and bond orders, in the DFT code (14 atoms): 185 s on 8 vCPUs (AMD EPYC).", "PBE0-D3(BJ) relaxations and vibrations, in the DFT code (11 atoms): 35 s on 4 vCPUs (AMD EPYC).", "single points in four functionals, with PBE0's charges and bond orders, in the DFT code (11 atoms): 49 s on 4 vCPUs (AMD EPYC).", "CCSD(T) in a triple-zeta basis, and MP2 in a quadruple-zeta one, in the DFT code (25 atoms): 84 s on one H200.", "CCSD(T) in a triple-zeta basis, and MP2 in a quadruple-zeta one, in the DFT code, in which at least one calculation stopped for want of memory (14 atoms): 500 s on 16 vCPUs (AMD EPYC).", "CCSD(T) in a triple-zeta basis, and MP2 in a quadruple-zeta one, in the DFT code (14 atoms): 1,096 s on 32 vCPUs (AMD EPYC).", "CCSD(T) in a triple-zeta basis, and MP2 in a quadruple-zeta one, in the DFT code (11 atoms): 95 s on 8 vCPUs (AMD EPYC).", "PBE0-D3(BJ) single points of the two unrelaxed fragments, in the DFT code (14 atoms): 19 s on 8 vCPUs (AMD EPYC)."]}